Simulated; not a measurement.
{"property": "hyperfine couplings of a paramagnetic defect, as ESR and ENDOR would see them", "host": "monoclinic HfO₂", "formula": "HfO2", "defect": "In on a site of Hf next to La on a site of Hf", "symbol": "In_Hf–La_Hf", "charge": -1, "spin_S": "1/2", "method": "Every coupling is calculated by DFT, and not measured, in the plane-wave PAW program VASP 6.6.1 (a patched build), with the tensors as in Szász, Hornos, Marsman and Gali (Phys. Rev. B 88, 075202). Each is under its method's name: the screened hybrid HSE06; DD-PBE0, an unscreened hybrid with a share of 1/ε∞ = 0.22 of exact exchange (with ε∞ from r²SCAN in our DFT code); the meta-GGA r²SCAN; or the GGA PBEsol. With less exact exchange a trapped carrier tends to spread further. The cell has 144 sites, on r²SCAN's lattice from our DFT code, with the Γ point alone, a cutoff of 400 eV and the PAW files Hf_sv, In_d, La_GW and O. The starting structure and the spin came from an earlier search over sites, shapes and spins, in r²SCAN and HSE06 in our DFT code. HSE06 relaxed it at that spin, aiming at forces under 0.05 eV/Å. Each method was then made self-consistent at that one structure and spin, from HSE06's orbitals. The contact term includes VASP's perturbative term for the core's polarisation at O, which VASP finds with a GGA's potential in every method. It leaves out the frozen core's polarisation at Hf, In and La. No quadrupole coupling is given for La and Hf, as the field gradient there depends too much on the PAW file or on spin–orbit coupling. The calculation is scalar-relativistic, with no spin–orbit coupling, and so has no g shift and no orbital term. It has no vibrations either. Nuclear spins, moments and abundances are from EasySpin's table, after Stone (IAEA INDC(NDS)-0658 and 0650).", "lab_check": "For nuclei other than transition-metal guests' own, the method passed its check against 73 measured couplings of 45 centres: HSE06's median error in a coupling's size was 7%, with 65 within 30%. DD-PBE0's was 7%, r²SCAN's 10% and PBEsol's 19%. HSE06's median error in 16 measured quadrupole couplings' sizes was 8%, and 58 of 71 centres had the point group of their source's model. Signs weren't checked, and many of the measured values were read from abstracts or from others' tables. Another 8 measured centres have no finished calculation.", "known_error": "In tests in HSE06 on a few centres, the largest coupling of the atom with the most spin changed by up to 7% in a cell twice as large (5 centres, in SiC, AlN, Si₃N₄ and HfO₂), by up to 3% with a higher cutoff and finer grids (9 centres), and by under 1% when relaxed further (10). In the first two of those tests, weaker couplings changed by up to 11% and 6%. All of those were at the Γ point. For five more centres in smaller cells of InGaZnO₄, In₂O₃ and ZnO, three of them at a mean-value point, the higher cutoff and finer grids changed none by over 4%. In narrower gaps the spin reaches further, and the errors are larger: for Se⁺ in Si, in PBEsol, 512 sites on a mesh changed the nearest Si's coupling by about 20%, and a weaker one by over a factor of two. Each PAW file was tested on a few small radicals or free ions, against all-electron X2C in PySCF in the same functional, with the coupling's operator by our own code. Each isotope below has VASP's error in a for the worst test with s-like spin, and for the worst with pure p or d spin, whose a comes from polarisation alone, where there was such a test. Those errors are percentages of the all-electron HSE06 value, and a positive one lies on the side away from zero. With p or d spin, much of r²SCAN's and PBEsol's difference from HSE06 in a is this error in the core's treatment, so b and the atoms' spins compare the functionals more fairly. The field gradients weren't tested in that way. Quadrupole couplings of B, Zn, Ga, Ge and In may be somewhat off. Searching 61 defects again, with three times the random moves, found a lower state at 7 of their 183 stable charges (4%).", "definitions": "Couplings are for H = S·A·I, with the state's whole spin S, and include the sign of the isotope's magnetic moment. The isotropic part a is the contact term. The axial part b is half of the dipolar principal value of largest size, so an axial tensor has a + 2b along its axis and a − b across it. At g = 2, 28.0 MHz splits a line by 1 mT. Vzz is the electric field gradient's principal value of largest size, and η is |Vxx − Vyy|/|Vzz|. In the methods other than HSE06, b and Vzz are from the principal values whose axes lie nearest to HSE06's. An atom's spin is the net spin, in electrons, of all the space that is nearer to it than to any other atom, so a vacancy's is shared among its neighbours. The parts by angular momentum are those within its PAW sphere, which misses much of a diffuse orbital and can take in some of a neighbour's. Places are in Å from the defect's middle. They and the axes are in the Cartesian frame of the primitive cell below. A small v is a vacancy.", "notes": ["In the search this charge was never the lowest, at any Fermi level in the gap, so it would be seen only out of equilibrium, as after light or irradiation."], "structure_in_HSE06": {"in_words": "One In lies on a 7-fold site of Hf, with 7 O at 2.08 to 2.69 Å. One La lies on a 7-fold site of Hf, with 7 O at 2.24 to 2.48 Å. Those two atoms are 3.82 Å apart.", "atoms_as_element_x_y_z_spin": ["In -1.36 -1.32 0.25 -0.01", "La 1.36 1.32 -0.25 0.02", "O -0.76 0.41 -0.72 0.47", "O 0.54 -2.15 0.39 0.00", "O -2.50 -2.75 1.36 0.00", "O -2.06 -2.58 -1.34 0.00", "O -0.49 -0.38 2.02 0.00", "O 0.33 3.18 0.44 0.00", "O -2.96 0.00 1.13 0.00", "O 2.35 -0.14 1.25 0.00", "O 0.73 2.13 -2.38 0.01", "O 2.74 -0.20 -1.56 0.00", "O 2.71 2.56 1.41 0.01", "O 3.15 2.62 -1.36 0.01", "O -2.62 0.07 -1.69 0.49"]}, "spin_on_all_atoms_by_element": {"HSE06": {"Hf": -0.02, "In": -0.01, "La": 0.02, "O": 1.0}, "DD-PBE0": {"Hf": -0.02, "In": -0.01, "La": 0.02, "O": 1.0}, "r²SCAN": {"Hf": -0.02, "In": -0.01, "La": 0.03, "O": 1.0}, "PBEsol": {"Hf": -0.01, "In": 0.0, "La": 0.03, "O": 0.99}}, "isotopes": {"¹³⁹La": {"I": "7/2", "γ/2π_MHz/T": 6.061, "Q_barn": 0.2, "natural_abundance_percent": 99.91, "tests_on_radicals": {"with pure d spin": "none", "with s-like spin": {"all_electron_a_in_HSE06_MHz": 2920, "VASP's_error_percent": {"HSE06": -8, "r²SCAN": -11, "PBEsol": -17}}, "VASP's_error_in_b_in_HSE06_percent": -2}}, "¹¹⁵In": {"I": "9/2", "γ/2π_MHz/T": 9.386, "Q_barn": 0.77, "natural_abundance_percent": 95.71, "tests_on_radicals": {"with s-like spin": {"all_electron_a_in_HSE06_MHz": 3007, "VASP's_error_percent": {"HSE06": -3, "r²SCAN": 0, "PBEsol": 1}}, "with pure p spin": {"all_electron_a_in_HSE06_MHz": -489, "VASP's_error_percent": {"HSE06": -3, "r²SCAN": 2, "PBEsol": -2}}, "VASP's_error_in_b_in_HSE06_percent": 0}}, "¹⁷O": {"I": "5/2", "γ/2π_MHz/T": -5.774, "Q_barn": -0.0256, "natural_abundance_percent": 0.038, "tests_on_radicals": {"with s-like spin": {"all_electron_a_in_HSE06_MHz": -275, "VASP's_error_percent": {"HSE06": 3, "r²SCAN": 15, "PBEsol": 6}}, "with pure p spin": {"all_electron_a_in_HSE06_MHz": -58.8, "VASP's_error_percent": {"HSE06": 5, "r²SCAN": 69, "PBEsol": 19}}, "VASP's_error_in_b_in_HSE06_percent": 2}}, "¹⁷⁷Hf": {"I": "7/2", "γ/2π_MHz/T": 1.728, "Q_barn": 3.37, "natural_abundance_percent": 18.6, "tests_on_radicals": {"with pure d spin": "none", "with s-like spin": {"all_electron_a_in_HSE06_MHz": 511, "VASP's_error_percent": {"HSE06": 10, "r²SCAN": 10, "PBEsol": 12}}, "VASP's_error_in_b_in_HSE06_percent": -7}}}, "about_the_shells": "No symmetry was imposed on the runs. The approximate point group has those of the crystal's operations that keep the nearby atoms within 0.07 Å (0.2 Å in a flexible network, if its bonds match), and the main spins and their couplings within 15%, in HSE06 or on a mesh if one was run. Spins and tensors are averaged over it, since the supercell and its k-point often have less symmetry than the defect. Where they split like nuclei by more than that, the group found is too low. A shell is the nuclei of one element that lie about as far from the defect's middle and whose principal values match within about 5% of the largest, by symmetry or by chance. Its values are their mean, and its place, neighbours and axis are those of one of them. Only the defect's own atoms, those with the most spin and the most strongly coupled are given, and none that lies nearly as close to the defect's image in the next cell. The values are for one frozen structure, whose spin can be gathered on fewer atoms than ESR finds. A real centre that hops or tunnels between like distortions shows their average, and one on another of the host's sites may differ.", "approximate_point_group": "C1", "shells": [{"nucleus": "¹³⁹La", "count": 1, "role": "the defect's own", "place_Å": "1.36 1.32 -0.25", "from_the_nearest_atom_with_the_most_spin_Å": 4.42, "neighbours": "7 O at 2.24 to 2.48 Å", "spin_on_each_atom": {"HSE06": 0.024, "DD-PBE0": 0.024, "r²SCAN": 0.025, "PBEsol": 0.028}, "spin_in_its_sphere_in_HSE06": {"s": 0.003, "p": 0.014, "d": 0.005, "f": 0.003}, "isotropic_a_MHz": {"HSE06": 139, "DD-PBE0": 139, "r²SCAN": 158, "PBEsol": 121}, "axial_b_MHz": {"HSE06": 36.4, "DD-PBE0": 36.7, "r²SCAN": 39.6, "PBEsol": 42.8}, "principal_values_in_HSE06_MHz": [212, 103, 103], "axis_of_b_in_HSE06": "0.89 0.40 0.22"}, {"nucleus": "¹¹⁵In", "count": 1, "role": "the defect's own", "place_Å": "-1.36 -1.32 0.25", "from_the_nearest_atom_with_the_most_spin_Å": 2.69, "neighbours": "6 O at 2.08 to 2.26 Å", "spin_on_each_atom": {"HSE06": -0.006, "DD-PBE0": -0.005, "r²SCAN": -0.005, "PBEsol": -0.003}, "spin_in_its_sphere_in_HSE06": {"s": -0.003, "p": -0.004}, "isotropic_a_MHz": {"HSE06": -75.8, "DD-PBE0": -72.3, "r²SCAN": -68.2, "PBEsol": -59.0}, "axial_b_MHz": {"HSE06": -2.25, "DD-PBE0": -2.09, "r²SCAN": -1.7, "PBEsol": -0.96}, "principal_values_in_HSE06_MHz": [-80.3, -73.7, -73.4], "axis_of_b_in_HSE06": "0.15 -0.60 0.79", "quadrupole_coupling_eQVzz/h_MHz": {"HSE06": -83.8, "DD-PBE0": -83.6, "r²SCAN": -82.6, "PBEsol": -83.6}, "η_in_HSE06": 0.6}, {"nucleus": "¹⁷O", "count": 1, "role": "the one with the most spin in HSE06", "place_Å": "-2.62 0.07 -1.69", "neighbours": "1 O at 2.12 Å and 3 Hf at 2.16 to 2.18 Å", "spin_on_each_atom": {"HSE06": 0.489, "DD-PBE0": 0.485, "r²SCAN": 0.466, "PBEsol": 0.434}, "spin_in_its_sphere_in_HSE06": {"s": 0.012, "p": 0.421}, "isotropic_a_MHz": {"HSE06": -72.8, "DD-PBE0": -69.3, "r²SCAN": -93.6, "PBEsol": -50.0}, "core's_part_of_a_in_HSE06_MHz": 68.7, "axial_b_MHz": {"HSE06": -80.1, "DD-PBE0": -79.5, "r²SCAN": -76.3, "PBEsol": -68.8}, "principal_values_in_HSE06_MHz": [-233, 7.68, 6.96], "axis_of_b_in_HSE06": "0.84 -0.07 0.54", "quadrupole_coupling_eQVzz/h_MHz": {"HSE06": -7.33, "DD-PBE0": -7.25, "r²SCAN": -6.74, "PBEsol": -5.97}, "η_in_HSE06": 0.18}, {"nucleus": "¹⁷O", "count": 1, "place_Å": "-0.76 0.41 -0.72", "from_the_nearest_atom_with_the_most_spin_Å": 2.12, "neighbours": "1 Hf at 2.06 Å, 1 In at 2.08 Å, 1 O at 2.12 Å and 1 La at 2.35 Å", "spin_on_each_atom": {"HSE06": 0.465, "DD-PBE0": 0.462, "r²SCAN": 0.447, "PBEsol": 0.415}, "spin_in_its_sphere_in_HSE06": {"s": 0.011, "p": 0.405}, "isotropic_a_MHz": {"HSE06": -60.7, "DD-PBE0": -57.4, "r²SCAN": -80.6, "PBEsol": -41.2}, "core's_part_of_a_in_HSE06_MHz": 66.1, "axial_b_MHz": {"HSE06": -76.6, "DD-PBE0": -76.1, "r²SCAN": -73.8, "PBEsol": -66.0}, "principal_values_in_HSE06_MHz": [-214, 16.3, 15.6], "axis_of_b_in_HSE06": "0.91 0.21 0.34", "quadrupole_coupling_eQVzz/h_MHz": {"HSE06": -7.28, "DD-PBE0": -7.19, "r²SCAN": -6.66, "PBEsol": -5.79}, "η_in_HSE06": 0.65}, {"nucleus": "¹⁷⁷Hf", "count": 1, "place_Å": "-0.97 1.08 -2.67", "from_the_nearest_atom_with_the_most_spin_Å": 2.17, "neighbours": "7 O at 2.01 to 2.34 Å", "spin_on_each_atom": {"HSE06": -0.016, "DD-PBE0": -0.016, "r²SCAN": -0.015, "PBEsol": -0.011}, "spin_in_its_sphere_in_HSE06": {"s": -0.001, "p": -0.001, "d": -0.017}, "isotropic_a_MHz": {"HSE06": -25.5, "DD-PBE0": -24.5, "r²SCAN": -22.3, "PBEsol": -17.2}, "axial_b_MHz": {"HSE06": -0.82, "DD-PBE0": -0.8, "r²SCAN": -0.8, "PBEsol": -0.71}, "principal_values_in_HSE06_MHz": [-27.1, -25.3, -24.1], "axis_of_b_in_HSE06": "0.16 0.72 -0.67"}, {"nucleus": "¹⁷O", "count": 1, "place_Å": "-4.85 -0.45 -3.21", "from_the_nearest_atom_with_the_most_spin_Å": 2.74, "neighbours": "3 Hf at 2.05 to 2.13 Å", "spin_on_each_atom": {"HSE06": 0.019, "DD-PBE0": 0.019, "r²SCAN": 0.024, "PBEsol": 0.03}, "spin_in_its_sphere_in_HSE06": {"s": 0.001, "p": 0.016}, "isotropic_a_MHz": {"HSE06": -4.22, "DD-PBE0": -4.1, "r²SCAN": -5.58, "PBEsol": -3.1}, "core's_part_of_a_in_HSE06_MHz": 2.7, "axial_b_MHz": {"HSE06": -3.43, "DD-PBE0": -3.53, "r²SCAN": -4.31, "PBEsol": -4.93}, "principal_values_in_HSE06_MHz": [-11.1, -0.84, -0.73], "axis_of_b_in_HSE06": "0.74 0.43 0.52", "quadrupole_coupling_eQVzz/h_MHz": {"HSE06": 0.74, "DD-PBE0": 0.69, "r²SCAN": 0.53, "PBEsol": 0.54}, "η_in_HSE06": 0.88}, {"nucleus": "¹⁷⁷Hf", "count": 1, "place_Å": "-3.53 1.49 -0.30", "from_the_nearest_atom_with_the_most_spin_Å": 2.18, "neighbours": "7 O at 2.05 to 2.21 Å", "spin_on_each_atom": {"HSE06": -0.006, "DD-PBE0": -0.006, "r²SCAN": -0.006, "PBEsol": -0.005}, "spin_in_its_sphere_in_HSE06": {"p": -0.001, "d": -0.005}, "isotropic_a_MHz": {"HSE06": -8.99, "DD-PBE0": -8.75, "r²SCAN": -9.04, "PBEsol": -7.92}, "axial_b_MHz": {"HSE06": -0.45, "DD-PBE0": -0.43, "r²SCAN": -0.47, "PBEsol": -0.36}, "principal_values_in_HSE06_MHz": [-9.89, -8.77, -8.33], "axis_of_b_in_HSE06": "-0.45 0.74 0.50"}, {"nucleus": "¹⁷⁷Hf", "count": 1, "place_Å": "-3.15 -1.59 -2.96", "from_the_nearest_atom_with_the_most_spin_Å": 2.16, "neighbours": "7 O at 2.03 to 2.31 Å", "spin_on_each_atom": {"HSE06": 0.002, "DD-PBE0": 0.002, "r²SCAN": 0.001, "PBEsol": 0.003}, "spin_in_its_sphere_in_HSE06": {"p": 0.001, "d": 0.001}, "isotropic_a_MHz": {"HSE06": -2.26, "DD-PBE0": -2.18, "r²SCAN": -4.25, "PBEsol": -3.87}, "axial_b_MHz": {"HSE06": 1.83, "DD-PBE0": 1.85, "r²SCAN": 1.79, "PBEsol": 1.91}, "principal_values_in_HSE06_MHz": [-4.24, -3.93, 1.4], "axis_of_b_in_HSE06": "0.00 0.75 0.66"}], "agreement_between_methods": {"about": "Each is against HSE06. The overlap is 1 − Σ|s − s′|/Σ(|s| + |s′|) over all atoms, and is 1 where their spins are the same. The counts and the mean are over the shells above that have a principal value of 5 MHz or more in HSE06, and the mean is of the changes' sizes, in the principal value whose axis lies nearest to that of HSE06's largest. DD-PBE0 has nearly HSE06's share of exact exchange in this host, so their agreement is little test.", "DD-PBE0": {"overlap_of_the_atoms'_spins": 0.99, "shells_with_the_same_sign_of_a": "7 of 7", "same_strongest_shell": true, "mean_change_in_the_largest_principal_value_percent": 2}, "r²SCAN": {"overlap_of_the_atoms'_spins": 0.96, "shells_with_the_same_sign_of_a": "7 of 7", "same_strongest_shell": true, "mean_change_in_the_largest_principal_value_percent": 11}, "PBEsol": {"overlap_of_the_atoms'_spins": 0.9, "shells_with_the_same_sign_of_a": "7 of 7", "same_strongest_shell": false, "mean_change_in_the_largest_principal_value_percent": 18}}, "host_crystal": {"space_group": "P2_1/c", "primitive_cell_Å": ["5.1136 0.0000 -0.0068", "0.0000 5.1816 0.0000", "-0.8647 0.0000 5.2237"], "supercell_matrix": [[-1, 2, -1], [1, 2, 1], [2, -1, -1]], "nearest_image_Å": 12.4}, "run_times": ["a rough start in PBEsol or PBEsol+U, an HSE06 relaxation, and the couplings in HSE06 and then in the three other methods, in VASP (144 atoms): 9,229 s on 16 vCPUs (Intel Xeon)."]}